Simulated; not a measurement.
{"formula": "SnTaO3", "space_group": "C2", "property": "dielectric response", "method": {"name": "r²SCAN perturbation theory, at 0 K", "program": "dft", "known_error": "In our tests against measurements, in r²SCAN, electronic permittivities were typically 5% off (81 crystals)."}, "notes": ["HSE06, or a U, can also open a gap in a crystal that is really a metal, and an insulator's response then doesn't apply to it."], "caution": "The crystal's structure or ground state is in some doubt; see the notes after the results.", "values": {"static_permittivity": null, "electronic_permittivity": null, "ionic_permittivity": null, "refractive_index": null, "principal_refractive_indices": null, "birefringence": null, "reflectance_below_the_gap": null, "electronic_polarisability_Å3_per_formula_unit": null, "static_permittivity_tensor": null, "electronic_permittivity_tensor": null, "born_charges_e": null, "infrared_active_frequencies_cm-1": null, "permittivity_that_each_adds": null, "other_optical_frequencies_cm-1": null, "highest_polar_longitudinal_frequency_cm-1": null}, "structure": {"cell": {"a": 5.303, "b": 9.185, "c": 7.049, "beta": 103.35}, "sites": [["Sn", "2a", 0, 0, 0], ["Sn", "2a", 0, 0.3326, 0], ["Ta", "2b", 0, 0.1632, 0.5], ["Ta", "2b", 0, 0.5016, 0.5], ["O", "4c", 0.0486, 0.3298, 0.3336], ["O", "4c", 0.1436, 0.0267, 0.3299], ["O", "4c", 0.1517, 0.6284, 0.3395]], "relaxed_in": "r²SCAN", "starting_structure": "a calculated one from the Alexandria database"}, "ground_state": {"method": "r²SCAN", "program": "dft", "energy_above_hull_meV_per_atom": 108, "magnetic_order": "none"}, "notes_on_the_results": {"notes": ["No permittivity is given. In r²SCAN the crystal has no gap, so it screens a steady field completely.", "The crystal has no gap in r²SCAN, and a separate run found one of 0.06 eV in HSE06. Band gap in HSE06, with spin–orbit coupling: none, or under 0.05 eV, against 0.06 eV without it.", "The remaining notes are on the crystal's structure and ground state.", "The ground state's bands, in r²SCAN, touch or overlap only slightly, and that functional can close a real gap."]}}